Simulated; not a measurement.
{"series": "Crystals of Ni with 1 ligand bound by 10 C", "what_changes": "the ligands, or the crystal's form", "about": "These values are gathered from the members' own records, and the series may have further members that aren't given here. A pair of members is compared in the methods that have both. The methods disagree on it if two put it in opposite orders, each by more than any stated margin, and it's otherwise too close to tell if one is within that margin. Signs are counted likewise. A percentage is null where the mean size is within the margin. Agreement between methods doesn't show that they're right.", "quantities": [{"quantity": "the static energy of sublimation, in kJ/mol", "methods_and_checks": ["Plane-wave PAW DFT in VASP 6.6.1, at 520 eV, without spin–orbit coupling. rev-vdW-DF2 relaxed the crystal, with its cell and in its starting symmetry unless a mode at Γ proved clearly unstable, and the free molecule. r²SCAN-D4, r²SCAN+rVV10 and, in all but the dearest crystals, PBE0-D4 are single points on those structures. The compound is taken to stay this crystal and to evaporate whole: melting, other crystal forms, the loss of a ligand and decomposition weren't calculated, so a value doesn't show that it can be sublimed. In a check against measurements, rev-vdW-DF2 met our marks for enthalpies and temperatures, but missed our mark for changes between like compounds. They're mostly halides, carbonyls, cyclopentadienyls and β-diketonates, with no amide or alkoxide. Some vibrations, single points and gases' shapes were redone after its first scores. On 69 measured crystals the enthalpy's mean error was 13% in rev-vdW-DF2, 13% in r²SCAN-D4, 19% in r²SCAN+rVV10 and 11% in PBE0-D4, with biases of +8%, +3%, +17% and +3%. Part of that is the measurements', as two of one compound differ by 13% on average, in the 39 that have several. In rev-vdW-DF2 the change between 92 like pairs was off by 14 kJ/mol (81% of its mean size), with the right sign in 40 of the 53 changes of 10 kJ/mol or more. On 29, the kelvins at which a measured pressure is reached were off by 8%, 12%, 8% and 12%, in that order of methods, and the pressures by a mean 1.0, 1.6, 1.0 and 1.7 powers of ten. For the 16 metal-organics, hypothetical packings included, log10 of the calculated pressure over the measured one averaged +1.2, +1.9, +0.1 and +2.4, and 9 M(acac)3's entropies of sublimation were 12 to 20% too high, which r²SCAN+rVV10's high enthalpies offset. Hypothetical packings were off by 24% in 25 enthalpies and 15% in 6 temperatures, in rev-vdW-DF2. The worst temperature, ZrBr4's, was off by -44%."], "members": [{"member": "Ni(C13H14) (C13H14 is c1c[cH-]c(CCCc2ccc[cH-]2)c1) in P2_1/c, COD 4121669", "rev-vdW-DF2": 98.9, "r²SCAN-D4": 89.7, "r²SCAN+rVV10": 103.0, "PBE0-D4": 87.5}, {"member": "Ni(C14H14) (C14H14 is C(=CCc1cc[cH-]c1)Cc1cc[cH-]c1) in P2_1/c, COD 4074123", "rev-vdW-DF2": 102.2, "r²SCAN-D4": 92.9, "r²SCAN+rVV10": 107.0, "PBE0-D4": 90.1}, {"member": "Ni(C14H20Si2) (C14H20Si2 is C[Si](C)(c1ccc[cH-]1)[Si](C)(C)[c-]1cccc1) in P2_1/c, COD 4074097", "rev-vdW-DF2": 112.4, "r²SCAN-D4": 101.6, "r²SCAN+rVV10": 115.0, "PBE0-D4": 101.4}], "agreement": {"margin": 2.0, "all methods": {"on_each_member's_sign": {"agree": 3, "disagree": 0}, "on_each_pair's_order": {"agree": 3, "disagree": 0}}, "r²SCAN-D4 against rev-vdW-DF2": {"on_each_member's_sign": {"agree": 3, "disagree": 0}, "on_each_pair's_order": {"agree": 3, "disagree": 0}, "mean_difference": -9.77, "mean_absolute_difference_as_percent_of_the_mean_size": 9.3, "mean_absolute_difference_in_changes_between_members_as_percent_of_their_mean_size": 11.9}, "r²SCAN+rVV10 against rev-vdW-DF2": {"on_each_member's_sign": {"agree": 3, "disagree": 0}, "on_each_pair's_order": {"agree": 3, "disagree": 0}, "mean_difference": 3.83, "mean_absolute_difference_as_percent_of_the_mean_size": 3.7, "mean_absolute_difference_in_changes_between_members_as_percent_of_their_mean_size": 16.3}, "PBE0-D4 against rev-vdW-DF2": {"on_each_member's_sign": {"agree": 3, "disagree": 0}, "on_each_pair's_order": {"agree": 3, "disagree": 0}, "mean_difference": -11.5, "mean_absolute_difference_as_percent_of_the_mean_size": 11.0, "mean_absolute_difference_in_changes_between_members_as_percent_of_their_mean_size": 8.1}}}]}